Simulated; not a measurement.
{"formula": "SrCd2Ga2", "space_group": "I4/mmm", "property": "Bader charges", "method": {"name": "r²SCAN, with Bader's analysis of the density", "program": "our DFT code", "known_error": "In our tests on over 100 crystals, our DFT code's and VASP's mean charges of an element differed by 0.01 e in the median, and by about 0.3 e at most, in perchlorates, where our DFT code's match a calculation with all the electrons."}, "notes": ["A Bader charge is not an oxidation state: in a salt it's usually smaller, and in an alloy it also counts how the atoms share the space.", "Our own script averages the atoms' charges, and gives any maximum of the density on a bond between two like atoms of a non-metal or metalloid to those atoms.", "Electrons between the atoms, as in an electride, count as an atom's unless the density has a maximum there."], "structure": {"cell": {"a": 4.54, "c": 11.35}, "sites": [["Sr", "2a", 0, 0, 0], ["Cd", "4d", 0, 0.5, 0.25], ["Ga", "4e", 0, 0, 0.3906]], "relaxed_in": "r²SCAN", "starting_structure": "a calculated one from the Materials Project"}, "values": {"mean_charges_e": {"Sr": 1.39, "Cd": -0.18, "Ga": -0.51}, "mean_basin_volumes_Å3": {"Sr": 20.4, "Cd": 24.3, "Ga": 24.0}}, "ground_state": {"method": "r²SCAN", "program": "our DFT code", "energy_above_hull_meV_per_atom": 0, "magnetic_order": "none"}, "run_times": {"this_property": ["Our DFT code, r²SCAN single point with Bader charges (5 atoms, 864 k-points): 15 s on 4 vCPUs (AMD EPYC)."]}}